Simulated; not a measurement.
{"formula": "Ca7Ni4Si13", "space_group": "P4/m", "property": "relaxed structure and formation energy", "method": {"name": "r²SCAN", "program": "dft", "known_error": "On alloys and other crystals with few anions or none in our tests, it missed measured formation enthalpies by 0.05 eV per atom and volumes by 1.5% on average. Its competing phases and elements may have used any of our builds. Put on one zero, their energies agreed within 0.13 meV per atom in nine of ten, but about one magnetic run in fifty ended in another state."}, "notes": ["A learned potential took the relaxation's first steps, and DFT finished it. No distortion of lower symmetry was looked for, except any that an order of spins or orbitals brings, so the crystal may be unstable against one.", "The hull is built from a list of measured and predicted phases of these elements, in the same method. Most of those were relaxed by a learned potential and then loosely by DFT, which in a few left the potential's cell as it was.", "In our tests the cohesive energies of 22 transition metals missed by 0.4 eV per atom on average, and a compound carries its elements' errors in proportion.", "The states at the Fermi level are averaged over about 0.1 eV.", "A label such as Ca1 counts that element's sites, in the structure's order.", "The formation energy is relative to fcc Ca, ferromagnetic fcc Ni and diamond Si.", "Our list of phases has no other structure of this formula, so none was compared."], "structure": {"cell": {"a": 9.96, "c": 4.24}, "sites": [["Ca", "1a", 0, 0, 0], ["Ca", "2f", 0, 0.5, 0.5], ["Ca", "4k", 0.3311, 0.3363, 0.5], ["Ni", "4j", 0.1128, 0.2791, 0], ["Si", "1c", 0.5, 0.5, 0], ["Si", "4j", 0.1172, 0.7164, 0], ["Si", "4j", 0.2119, 0.4967, 0], ["Si", "4k", 0.0652, 0.1889, 0.5]], "relaxed_in": "r²SCAN", "before_relaxation": {"source": "a guess, made by putting other elements into another crystal's structure, and relaxing or resizing it with learned potentials", "space_group": "P4/m", "cell": {"a": 9.956, "c": 4.266}, "sites": [["Ca", "1a", 0, 0, 0], ["Ca", "2f", 0, 0.5, 0.5], ["Ca", "4k", 0.3302, 0.3357, 0.5], ["Ni", "4j", 0.111, 0.2809, 0], ["Si", "1c", 0.5, 0.5, 0], ["Si", "4j", 0.119, 0.719, 0], ["Si", "4j", 0.2125, 0.498, 0], ["Si", "4k", 0.0598, 0.1937, 0.5]]}}, "values": {"formation_energy_eV_per_atom": -0.459, "energy_above_hull_meV_per_atom": 109, "cohesive_energy_eV_per_atom": 4.37, "band_gap_eV": 0.0, "states_at_fermi_level_per_eV_per_atom": 0.35, "unenhanced_sommerfeld_coefficient_mJ_per_K2_per_mol_of_atoms": 0.83, "density_g_per_cm3": 3.48, "volume_Å3_per_atom": 17.53, "magnetic_order": "none", "dimensions_of_bonding": 3, "is_polar": false, "nearest_neighbours_Å": {"Ni–Si": 2.29, "Si–Si": 2.38, "Ca–Si": 2.91}, "neighbours": {"Ca1": "12 Si (8 at 2.91 and 4 at 3.06 Å) and 4 Ni at 3.00 Å", "Ca2": "10 Si (4 at 2.99, 2 at 3.17 and 4 at 3.24 Å) and 4 Ni at 3.26 Å", "Ca3": "9 Si at 2.91 to 3.16 Å, 2 Ni at 3.09 Å and 2 Ca at 3.31 Å", "Ni": "5 Si at 2.29 to 2.38 Å and 5 Ca (1 at 3.00, 2 at 3.09 and 2 at 3.26 Å)", "Si1": "4 Si at 2.87 Å and 8 Ca at 3.16 Å", "Si2": "2 Ni at 2.29 and 2.34 Å, 1 Si at 2.38 Å and 5 Ca (1 at 3.06, 2 at 3.08 and 2 at 3.24 Å) [4 more Si at 2.95 to 3.12 Å]", "Si3": "1 Ni at 2.38 Å, 2 Si at 2.38 and 2.87 Å and 6 Ca (2 at 2.91, 2 at 2.99 and 2 at 3.00 Å)", "Si4": "2 Ni at 2.35 Å (129° apart), 6 Si (2 at 2.81, 2 at 2.95 and 2 at 3.12 Å) and 4 Ca (2 at 2.91, 1 at 3.03 and 1 at 3.17 Å)"}, "lowest_mixture_of_other_formulas": [{"formula": "Ca2Ni3Si6", "space_group": "Cmmm", "share_of_atoms": 0.611, "formation_energy_eV_per_atom": -0.566, "structure_is_from": "our own calculations"}, {"formula": "Ca3Si4", "space_group": "P6_3/m", "share_of_atoms": 0.194, "formation_energy_eV_per_atom": -0.534, "structure_is_from": "the Materials Project"}, {"formula": "CaSi", "space_group": "Cmcm", "share_of_atoms": 0.194, "formation_energy_eV_per_atom": -0.609, "structure_is_from": "the Materials Project"}], "energy_above_that_mixture_meV_per_atom": 109}, "notes_on_the_results": {"notes": ["The relaxed crystal is itself among the listed phases, one built by analogy with a form of Ca₇Ni₄Sn₁₃.", "No lower state came from starting with parallel or opposed spins."]}, "run_times": {"relaxation_and_ground_state": ["The learned potential PET-OMat, first guess at the structure, which DFT may not use (24 atoms): 15 s on 4 vCPUs (AMD EPYC).", "r²SCAN single point, 3 runs (24 atoms): from 13 s (80 k-points, light settings) to 16 s (90 k-points, light settings) on 4 vCPUs (AMD EPYC), summing to 43 s.", "r²SCAN single point, 10 runs: from 9 s (24 atoms, 108 k-points, light settings) to 29 s (24 atoms, 80 k-points, spin-polarised, light settings) on 16 vCPUs, summing to 2.9 min.", "r²SCAN relaxation (24 atoms, 90 k-points, 5 steps): 8 s on 16 vCPUs (AMD EPYC).", "r²SCAN single point with band energies (24 atoms, 108 k-points, bands at 97 k-points): 25 s on 16 vCPUs (Intel Xeon).", "Together these used 59 vCPU-minutes."]}}